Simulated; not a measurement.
{"material": "amorphous SiO₂/largely crystalline HfO₂ with an oxide layer of 50% B and 50% Ca, at 10.9×10¹⁴ cations/cm²", "family": "thinner and thicker dipole layers between amorphous silica and largely crystalline hafnia", "design": {"dopant": "B", "codopant": "Ca", "share": 50, "cations": 12}, "added_cations_1e14_per_cm2": {"B": 5.44, "Ca": 5.44}, "method": "Learned potentials made this structure. NEP89 quenched the two films, and PET-MAD relaxed them, and then, with every mass set to 25 u, melted the middle of the stack at 5000 K, held it at 3200 K for 4.5 ps, cooled it to 1400 K in 9 ps and then to 100 K, and relaxed it. r²SCAN at 500 eV (PAW, Γ point, dipole correction) then relaxed it for up to 12 steps, towards 0.12 eV/Å. Atoms tagged 0 stayed where the potentials put them, and those tagged 2 moved as one body. The undoped stacks' and crystalline oxides' values were calculated beforehand in the DFT code, with the same PAW files. A threshold shift is the vacuum step of a blank, which is the same stack with a layer of HfO₂, less this stack's. The blank's layer has as many cations as this one. What HSE06 adds to the blank is taken from a blank with eight. No cell was tested for whether bonds still join the silica to the hafnia.", "check_against_measurements": "At this dose the method failed its check. With La, Al and Y, mean shifts from the blank were 0.37 V off, where predicting no shift gives 0.29, though the three came out in the measured order. From the stack with no layer, which wasn't the check's zero, they were 0.20 V off. The measured values were interpolated or scaled from other doses, and the other elements and quantities are unchecked at this one. No measured shift was compared for B. No measured shift was compared for Ca.", "limits": "There is no silicon channel, gate metal or fixed charge, and the layer was put at the interface by hand. The potentials have no explicit long-range electrostatics. PET-MAD's energies favour large dipoles more than r²SCAN's do, so it probably exaggerates differences between layers. The slab's free faces can set its gap. The melt's height is fixed by an assumed volume for each oxide, which the added thickness mostly repeats.", "note": "This is one small glass. Its step scatters from glass to glass by 0.6 to 1.2 V, depending on the layer, so only the mean of many is a prediction. A state's shares are as the DFT code divides it among the atoms, and another division would give other shares.", "zero_of_the_shifts": "The blank only adds HfO₂ to HfO₂, which should shift nothing, yet its vacuum step lies 0.41 ± 0.05 V from that of the stack with no layer, for an unknown cause. So the zero of these shifts is unsure by about that much, and those from the blank were mostly more negative than the measured ones.", "threshold_shift_of_all_cells_V": {"mean": -0.853, "standard_error": 0.074, "cells": 128, "mean_from_the_stack_with_no_layer": -0.443}, "r2SCAN": {"vacuum_step_hafnia_less_silica_eV": -1.811, "slab_gap_eV": 3.875, "highest_filled_state_shares": {"O": 0.94, "Si": 0.03, "Hf": 0.01, "Ca": 0.01, "B": 0.01}, "lowest_empty_state_shares": {"O": 0.39, "Si": 0.0, "Hf": 0.61, "Ca": 0.0, "B": 0.0}, "threshold_shift_V": -0.105, "largest_force_left_eV_per_angstrom": 0.087, "dopants": {"B": {"effective_coordination_number": 2.93, "oxygen_bond_angstrom": 1.372, "share_of_its_oxygens_on_Si": 0.29, "share_of_its_oxygens_on_Hf": 0.41}, "Ca": {"effective_coordination_number": 4.83, "oxygen_bond_angstrom": 2.346, "share_of_its_oxygens_on_Si": 0.32, "share_of_its_oxygens_on_Hf": 0.48}}, "Si_O_Si_bridges": 44, "oxygens_on_one_Si": 8, "O_O_bonds": 0}, "structure_from_the_learned_potentials": {"cell_angstrom": [10.5, 10.5, 30.0], "elements": "O Si Si Si O O O Si O O O Si Si O Si O Si Si Si O Si O O Si O O O Si Si O O O O O Si O O Si O O Si O O O O Si O O Si O O O O Si O Si O O O Si Si O O Si O O O O O O O O O O O O O O O Hf O O O Hf O O O Hf O O Hf O Hf O O O O Hf O O O Hf O O Hf O O Hf Hf Hf O O O Hf O Hf O O O O O Hf Hf Hf Hf O O O Hf Hf O O Hf O O O Hf Hf Hf O Hf O O O O O O O Ca O B Ca Ca B O O Ca O B O O B Ca B O O O O O B Ca", "tags": "001111000001101110010001101001100011101001111100110101001111100011011110122121111112121212212111211222211221211221212212121221111222122211212221111111111111111111111111111", "positions_angstrom": [[3.377, 3.662, 6.068], [4.443, 4.417, 7.052], [7.082, 6.469, 9.292], [3.881, 1.496, 13.365], [6.279, 5.821, 10.532], [1.196, 7.476, 12.745], [4.053, 10.207, 8.517], [3.452, 9.07, 7.514], [10.32, 10.194, 5.882], [0.429, 7.787, 7.165], [9.6, 4.135, 7.38], [3.531, 9.396, 12.326], [4.805, 0.326, 9.802], [0.727, 4.237, 5.425], [6.84, 2.294, 12.5], [7.388, 9.172, 11.398], [0.898, 8.406, 11.451], [1.226, 7.245, 8.514], [0.24, 4.218, 8.498], [9.049, 7.617, 16.423], [5.361, 7.169, 6.997], [0.87, 9.965, 8.337], [9.397, 2.346, 5.391], [8.44, 7.948, 11.497], [0.852, 1.05, 10.225], [4.699, 8.564, 6.61], [8.975, 4.794, 12.16], [9.644, 3.925, 5.793], [10.428, 0.563, 9.012], [4.391, 1.865, 9.96], [9.027, 0.034, 9.677], [4.219, 6.012, 6.93], [7.773, 5.666, 8.024], [6.551, 6.678, 6.005], [1.502, 2.1, 11.259], [10.132, 5.892, 13.968], [10.043, 3.918, 9.913], [0.819, 9.331, 6.837], [5.372, 1.677, 12.774], [2.749, 7.837, 8.352], [1.814, 3.294, 6.271], [8.349, 7.201, 10.052], [2.678, 1.76, 12.285], [4.006, 7.972, 12.764], [7.959, 5.074, 14.344], [1.073, 5.947, 13.215], [6.019, 4.172, 6.66], [0.948, 5.666, 8.61], [7.667, 0.075, 10.577], [6.414, 0.283, 9.58], [9.992, 1.498, 7.759], [9.841, 8.771, 11.801], [1.41, 1.772, 5.861], [3.741, 3.334, 9.984], [2.364, 9.515, 6.386], [7.235, 5.285, 6.515], [2.0, 9.539, 11.677], [2.156, 3.201, 10.267], [0.814, 7.745, 10.005], [10.26, 4.122, 11.506], [5.659, 4.84, 11.693], [4.112, 3.984, 8.577], [5.928, 7.349, 8.524], [10.37, 1.303, 6.177], [4.224, 4.299, 11.164], [0.214, 2.675, 12.079], [1.483, 3.366, 7.869], [8.218, 7.024, 12.85], [4.45, 10.017, 11.135], [1.068, 5.045, 11.903], [5.442, 5.386, 13.176], [8.346, 4.826, 5.398], [6.93, 9.458, 14.519], [3.415, 5.251, 22.791], [10.414, 0.0, 22.788], [8.656, 1.346, 21.011], [6.914, 7.779, 22.601], [6.692, 6.224, 18.795], [3.058, 4.279, 19.539], [3.577, 7.679, 20.526], [5.117, 6.406, 20.913], [0.246, 9.451, 20.156], [3.311, 1.345, 18.773], [10.415, 3.777, 24.177], [9.194, 10.373, 15.099], [8.663, 2.484, 24.548], [8.571, 0.055, 17.753], [1.664, 1.114, 23.071], [5.414, 3.59, 20.045], [5.164, 7.736, 24.557], [3.415, 3.776, 24.174], [5.354, 8.836, 20.214], [5.166, 1.113, 23.071], [8.33, 3.463, 19.574], [1.733, 6.792, 20.917], [5.073, 1.156, 20.862], [3.413, 2.525, 22.588], [2.64, 8.293, 17.322], [3.391, 6.746, 18.628], [1.668, 4.924, 24.608], [3.414, 10.498, 22.785], [8.664, 6.369, 23.088], [1.664, 2.483, 24.542], [6.431, 9.483, 17.876], [1.504, 5.329, 18.677], [8.665, 10.18, 24.605], [10.415, 5.253, 22.796], [6.971, 7.459, 20.269], [10.413, 9.033, 24.184], [1.411, 0.279, 19.337], [2.94, 9.27, 19.433], [5.164, 2.482, 24.543], [10.407, 2.529, 22.59], [10.341, 7.549, 20.486], [5.165, 4.923, 24.607], [9.687, 8.813, 17.736], [10.405, 7.78, 22.602], [8.662, 7.737, 24.563], [0.177, 1.767, 18.807], [6.913, 2.527, 22.589], [6.598, 1.106, 18.709], [8.664, 1.116, 23.074], [6.96, 2.289, 20.371], [5.167, 6.365, 23.085], [6.916, 3.776, 24.176], [1.736, 1.542, 20.937], [3.676, 7.01, 15.856], [2.279, 5.815, 14.306], [4.837, 10.294, 18.895], [3.414, 9.032, 24.18], [6.916, 5.252, 22.793], [1.666, 10.179, 24.602], [10.054, 2.815, 20.368], [5.163, 10.178, 24.603], [1.662, 7.737, 24.555], [8.666, 4.925, 24.609], [4.957, 5.143, 18.786], [3.572, 2.562, 20.428], [6.915, 9.031, 24.183], [8.627, 8.241, 19.325], [1.665, 6.366, 23.085], [6.915, 10.498, 22.788], [3.412, 7.776, 22.6], [8.654, 6.519, 21.045], [5.322, 4.538, 17.067], [2.313, 4.496, 16.908], [8.097, 3.457, 16.039], [1.015, 2.634, 16.073], [8.308, 5.397, 17.147], [3.62, 10.403, 13.65], [2.506, 6.891, 15.189], [5.81, 7.512, 13.814], [2.76, 1.22, 16.304], [7.998, 10.016, 14.834], [3.733, 2.357, 14.699], [1.524, 7.775, 15.591], [4.177, 4.547, 15.174], [7.766, 1.221, 11.712], [7.259, 0.02, 18.077], [3.885, 9.764, 17.106], [7.572, 2.692, 13.887], [8.801, 5.609, 13.315], [9.505, 1.92, 16.747], [1.112, 3.838, 16.667], [1.079, 9.812, 17.445], [0.061, 4.48, 17.354], [6.656, 3.562, 11.552], [0.634, 7.256, 18.495], [0.355, 4.601, 20.082], [7.877, 3.734, 14.748], [9.981, 8.164, 14.452]]}, "structure_after_r2SCAN": {"cell_angstrom": [10.5, 10.5, 30.0], "elements": "O Si Si Si O O O Si O O O Si Si O Si O Si Si Si O Si O O Si O O O Si Si O O O O O Si O O Si O O Si O O O O Si O O Si O O O O Si O Si O O O Si Si O O Si O O O O O O O O O O O O O O O Hf O O O Hf O O O Hf O O Hf O Hf O O O O Hf O O O Hf O O Hf O O Hf Hf Hf O O O Hf O Hf O O O O O Hf Hf Hf Hf O O O Hf Hf O O Hf O O O Hf Hf Hf O Hf O O O O O O O Ca O B Ca Ca B O O Ca O B O O B Ca B O O O O O B Ca", "tags": "001111000001101110010001101001100011101001111100110101001111100011011110122121111112121212212111211222211221211221212212121221111222122211212221111111111111111111111111111", "positions_angstrom": [[3.377, 3.662, 6.068], [4.443, 4.417, 7.052], [7.095, 6.479, 9.281], [3.961, 1.414, 13.28], [6.295, 5.818, 10.51], [1.283, 7.428, 12.664], [4.053, 10.207, 8.517], [3.452, 9.07, 7.514], [10.32, 10.194, 5.882], [0.429, 7.787, 7.165], [9.6, 4.135, 7.38], [3.59, 9.32, 12.286], [4.841, 0.298, 9.786], [0.727, 4.237, 5.425], [6.88, 2.267, 12.404], [7.438, 9.154, 11.422], [0.937, 8.398, 11.418], [1.226, 7.245, 8.514], [0.24, 4.218, 8.498], [9.35, 7.495, 16.278], [5.361, 7.169, 6.997], [0.87, 9.965, 8.337], [9.397, 2.346, 5.391], [8.485, 7.928, 11.506], [0.83, 1.026, 10.252], [4.699, 8.564, 6.61], [8.998, 4.752, 12.16], [9.644, 3.925, 5.793], [10.428, 0.563, 9.012], [4.438, 1.841, 9.946], [9.046, -0.031, 9.65], [4.219, 6.012, 6.93], [7.773, 5.666, 8.024], [6.551, 6.678, 6.005], [1.53, 2.066, 11.26], [10.246, 5.85, 13.91], [10.037, 3.852, 9.895], [0.819, 9.331, 6.837], [5.426, 1.599, 12.638], [2.749, 7.837, 8.352], [1.814, 3.294, 6.271], [8.366, 7.197, 10.054], [2.713, 1.691, 12.268], [4.047, 7.895, 12.737], [8.082, 5.038, 14.377], [1.159, 5.892, 13.103], [6.019, 4.172, 6.66], [0.948, 5.666, 8.61], [7.705, 0.034, 10.56], [6.447, 0.237, 9.572], [9.992, 1.498, 7.759], [9.891, 8.752, 11.819], [1.41, 1.772, 5.861], [3.772, 3.303, 9.975], [2.364, 9.515, 6.386], [7.235, 5.285, 6.515], [2.056, 9.509, 11.656], [2.192, 3.147, 10.26], [0.788, 7.757, 9.98], [10.271, 4.086, 11.476], [5.716, 4.798, 11.638], [4.112, 3.984, 8.577], [5.928, 7.349, 8.524], [10.37, 1.303, 6.177], [4.26, 4.261, 11.163], [0.271, 2.677, 12.103], [1.483, 3.366, 7.869], [8.303, 6.989, 12.854], [4.499, 9.956, 11.106], [1.072, 5.043, 11.765], [5.569, 5.31, 13.139], [8.346, 4.826, 5.398], [6.922, 9.413, 14.492], [3.686, 4.868, 22.594], [10.684, -0.383, 22.591], [8.922, 0.957, 20.816], [7.184, 7.396, 22.404], [6.977, 5.906, 18.584], [3.347, 3.94, 19.333], [3.855, 7.31, 20.33], [5.392, 6.036, 20.719], [0.536, 9.092, 19.924], [3.583, 1.019, 18.613], [10.685, 3.394, 23.98], [9.245, 10.32, 14.828], [8.933, 2.101, 24.351], [8.846, -0.228, 17.578], [1.935, 0.731, 22.873], [5.691, 3.23, 19.854], [5.434, 7.353, 24.359], [3.686, 3.393, 23.976], [5.611, 8.479, 20.097], [5.436, 0.73, 22.874], [8.625, 3.118, 19.449], [2.008, 6.408, 20.716], [5.342, 0.788, 20.669], [3.683, 2.142, 22.39], [2.939, 8.012, 17.146], [3.684, 6.419, 18.426], [1.939, 4.541, 24.41], [3.685, 10.115, 22.588], [8.935, 5.986, 22.891], [1.934, 2.1, 24.344], [6.752, 9.105, 17.836], [1.779, 5.004, 18.508], [8.935, 9.797, 24.407], [10.686, 4.87, 22.598], [7.251, 7.122, 20.068], [10.684, 8.65, 23.986], [1.718, -0.038, 19.164], [3.227, 8.933, 19.276], [5.435, 2.099, 24.346], [10.677, 2.146, 22.392], [10.613, 7.187, 20.306], [5.435, 4.54, 24.409], [10.007, 8.583, 17.662], [10.676, 7.397, 22.405], [8.932, 7.354, 24.366], [0.448, 1.41, 18.622], [7.184, 2.144, 22.391], [6.862, 0.795, 18.501], [8.934, 0.734, 22.876], [7.252, 1.944, 20.179], [5.437, 5.982, 22.887], [7.186, 3.393, 23.979], [1.993, 1.209, 20.762], [3.946, 6.806, 15.602], [2.43, 5.685, 14.103], [5.132, 9.956, 18.786], [3.685, 8.649, 23.983], [7.187, 4.869, 22.596], [1.936, 9.796, 24.404], [10.351, 2.437, 20.199], [5.434, 9.796, 24.405], [1.932, 7.354, 24.358], [8.937, 4.542, 24.411], [5.245, 4.805, 18.603], [3.859, 2.24, 20.236], [7.185, 8.648, 23.985], [8.908, 7.925, 19.189], [1.935, 5.983, 22.888], [7.186, 10.116, 22.591], [3.683, 7.394, 22.402], [8.921, 6.148, 20.844], [5.524, 4.228, 16.875], [2.535, 4.236, 16.698], [8.331, 3.297, 15.925], [1.236, 2.332, 15.925], [8.653, 5.29, 16.88], [3.693, 10.329, 13.611], [2.75, 6.762, 14.941], [5.821, 7.431, 13.868], [3.021, 0.946, 16.162], [8.038, 9.94, 14.669], [3.884, 2.242, 14.631], [1.817, 7.667, 15.39], [4.341, 4.393, 15.03], [7.847, 1.202, 11.666], [7.543, -0.309, 17.93], [4.205, 9.456, 16.968], [7.534, 2.7, 13.809], [8.88, 5.588, 13.306], [9.696, 1.718, 16.597], [1.342, 3.548, 16.487], [1.388, 9.535, 17.28], [0.297, 4.185, 17.188], [6.699, 3.516, 11.43], [0.906, 6.919, 18.318], [0.662, 4.21, 19.898], [7.98, 3.66, 14.688], [10.192, 8.171, 14.338]]}, "run_times": ["melt and quench of 2 cells with the learned potential PET-MAD, 64 runs (171 atoms): 2,069 to 6,524 s each on 4 vCPUs (AMD EPYC, Intel Xeon).", "r²SCAN relaxation, 128 runs (171 atoms): 123 to 849 s each on 16 vCPUs (AMD EPYC, Intel Xeon).", "HSE06 single point, 4 runs (171 atoms): 473 to 707 s each on 16 vCPUs (AMD EPYC)."]}